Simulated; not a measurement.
{"formula": "ScCoB", "space_group": "Pnma", "property": "relaxed structure and formation energy", "method": {"name": "r²SCAN", "program": "dft", "known_error": "On alloys and other crystals with few anions or none in our tests, it missed measured formation enthalpies by 0.05 eV per atom and volumes by 1.5% on average. Its competing phases and elements may have used any of our builds. Put on one zero, their energies agreed within 0.13 meV per atom in nine of ten, but about one magnetic run in fifty ended in another state."}, "notes": ["A learned potential took the relaxation's first steps, and DFT finished it. No distortion of lower symmetry was looked for, except any that an order of spins or orbitals brings, so the crystal may be unstable against one.", "The hull is built from a list of measured and predicted phases of these elements, in the same method. Most of those were relaxed by a learned potential and then loosely by DFT, which in a few left the potential's cell as it was.", "In our tests the cohesive energies of 22 transition metals missed by 0.4 eV per atom on average, and a compound carries its elements' errors in proportion.", "The states at the Fermi level are averaged over about 0.1 eV.", "The formation energy is relative to hcp Sc (ferromagnetic in r²SCAN, unlike the real metal; the moments lower that metal by about 40 meV per Sc atom), ferromagnetic fcc Co (lower in r²SCAN than its usual form) and α-rhombohedral B.", "Our list of phases has no other structure of this formula, so none was compared.", "r²SCAN puts the magnetic metals Cr, Fe and Co too low in energy beside many of their compounds, so one that has been made can seem unstable, most of all where that element is among its competing phases. In our tests, the formation energies of CoSb, Co₂P, Zr₂Co, HfCo₂, FeGe, FeSi and Cr₃Si lay about 0.1 to 0.2 eV per atom above measured ones, but those of Pt's alloys with Cr or Fe (CrPt₃, FePt, FePt₃ and Fe₃Pt) lay about as far below."], "structure": {"cell": {"a": 6.017, "b": 3.353, "c": 7.105}, "sites": [["Sc", "4c", 0.0264, 0.25, 0.1852], ["Co", "4c", 0.1473, 0.25, 0.5484], ["B", "4c", 0.2996, 0.25, 0.9068]], "relaxed_in": "r²SCAN", "before_relaxation": {"source": "a calculated one from the Open Quantum Materials Database", "space_group": "Pnma", "cell": {"a": 6.043, "b": 3.372, "c": 7.074}, "sites": [["Sc", "4c", 0.0257, 0.25, 0.1849], ["Co", "4c", 0.1482, 0.25, 0.5515], ["B", "4c", 0.298, 0.25, 0.9034]]}}, "values": {"formation_energy_eV_per_atom": -0.461, "energy_above_hull_meV_per_atom": 128, "cohesive_energy_eV_per_atom": 5.44, "band_gap_eV": 0.0, "states_at_fermi_level_per_eV_per_atom": 0.4, "unenhanced_sommerfeld_coefficient_mJ_per_K2_per_mol_of_atoms": 0.95, "density_g_per_cm3": 5.32, "volume_Å3_per_atom": 11.94, "magnetic_order": "none", "dimensions_of_bonding": 3, "is_polar": false, "nearest_neighbours_Å": {"Co–B": 1.98, "Sc–B": 2.53}, "neighbours": {"Sc": "5 B (2 at 2.53, 1 at 2.57 and 2 at 2.66 Å), 6 Co at 2.68 to 2.82 Å and 6 Sc (2 at 3.14, 2 at 3.15 and 2 at 3.35 Å) [1 more B at 3.20 Å]", "Co": "3 B (2 at 1.98 and 1 at 2.12 Å), 2 Co at 2.53 Å and 6 Sc at 2.68 to 2.82 Å [1 more B at 2.71 Å]", "B": "3 Co (2 at 1.98 and 1 at 2.12 Å) and 5 Sc (2 at 2.53, 1 at 2.57 and 2 at 2.66 Å)"}, "lowest_mixture_of_other_formulas": [{"formula": "ScB2", "space_group": "P6/mmm", "share_of_atoms": 0.5, "formation_energy_eV_per_atom": -0.903, "structure_is_from": "the Materials Project"}, {"formula": "ScCo2", "space_group": "Fd-3m", "share_of_atoms": 0.5, "formation_energy_eV_per_atom": -0.275, "structure_is_from": "the Materials Project"}], "energy_above_that_mixture_meV_per_atom": 128}, "notes_on_the_results": {"notes": ["No lower state came from starting with parallel or opposed spins."]}, "run_times": {"relaxation_and_ground_state": ["The learned potential PET-OMat, first guess at the structure, which DFT may not use (12 atoms): 8 s on 4 vCPUs (AMD EPYC).", "r²SCAN single point, 9 runs (12 atoms): from 16 s (240 k-points, light settings) to 57 s (240 k-points, spin-polarised, light settings) on 4 vCPUs (Intel Xeon), summing to 5.0 min.", "r²SCAN single point, 3 runs (spin-polarised, light settings): from 6 s (12 atoms, 240 k-points) to 41 s (24 atoms, 120 k-points) on 16 vCPUs, summing to 70 s.", "r²SCAN relaxation (12 atoms, 270 k-points, 6 steps): 10 s on 16 vCPUs (Intel Xeon).", "r²SCAN single point with band energies (12 atoms, 320 k-points, bands at 282 k-points): 11 s on 16 vCPUs (Intel Xeon).", "Together these used 45 vCPU-minutes."]}}